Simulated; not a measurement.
{"formula": "MgNb4Rh5", "space_group": "P4/mmm", "property": "Bader charges", "method": {"name": "r²SCAN, with Bader's analysis of the density", "program": "our DFT code", "known_error": "In our tests on over 100 crystals, our DFT code's and VASP's mean charges of an element differed by 0.01 e in the median, and by about 0.3 e at most, in perchlorates, where our DFT code's match a calculation with all the electrons."}, "notes": ["Sites are numbered by element in the order of the structure's list, and are given only where an element's atoms differ by 0.05 e or more.", "A Bader charge is not an oxidation state: in a salt it's usually smaller, and in an alloy it also counts how the atoms share the space.", "Our own script averages the atoms' charges, and gives any maximum of the density on a bond between two like atoms of a non-metal or metalloid to those atoms.", "Electrons between the atoms, as in an electride, count as an atom's unless the density has a maximum there."], "structure": {"cell": {"a": 2.892, "c": 18.527}, "sites": [["Mg", "1a", 0, 0, 0], ["Nb", "2g", 0, 0, 0.1922], ["Nb", "2g", 0, 0, 0.3976], ["Rh", "1d", 0.5, 0.5, 0.5], ["Rh", "2h", 0.5, 0.5, 0.0958], ["Rh", "2h", 0.5, 0.5, 0.2951]], "relaxed_in": "r²SCAN", "starting_structure": "a calculated one from the Alexandria database"}, "values": {"mean_charges_e": {"Mg": 1.57, "Nb": 1.09, "Rh": -1.18}, "charges_of_unlike_sites_e": {"Nb1": 1.11, "Nb2": 1.06, "Rh1": -1.06, "Rh2": -1.37, "Rh3": -1.05}, "mean_basin_volumes_Å3": {"Mg": 5.2, "Nb": 13.5, "Rh": 19.1}}, "ground_state": {"method": "r²SCAN", "program": "our DFT code", "energy_above_hull_meV_per_atom": 34, "magnetic_order": "none"}, "run_times": {"this_property": ["Our DFT code, r²SCAN single point with Bader charges (10 atoms, 576 k-points): 25 s on 4 vCPUs (AMD EPYC)."]}}